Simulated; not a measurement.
{"formula": "Ti2Co3Ga2", "space_group": "R-3m", "property": "plasma frequency and Fermi velocity", "method": {"name": "r²SCAN", "program": "The DFT code and BoltzTraP2 26.3.1", "known_error": "In our tests on 28 metals, its plasma frequencies missed the measured ones by 13% in the median and were mostly too high, most of all in the magnets Fe and FeSn, at 1.7 and 2.6 times the measured."}, "notes": ["BoltzTraP2 interpolated the bands from 130 irreducible k-points. The sums over the Fermi surface are at 300 K, without spin–orbit coupling. The plasma frequency is Drude's, unscreened. All electrons are taken to have one mean free path λ, which isn't calculated. Correlations that make electrons heavier are left out.", "These are the figures of the magnetic order that is given, and can change much with that order.", "The remaining notes are on the crystal's structure and ground state.", "r²SCAN puts the magnetic metals Cr, Fe and Co too low in energy beside many of their compounds, so one that has been made can seem unstable, most of all where that element is among its competing phases.", "r²SCAN can give a metal moments that are too large, or that the real one lacks, and can choose the wrong order."], "structure": {"cell": {"a": 4.135, "c": 19.005}, "sites": [["Ti", "6c", 0, 0, 0.3843], ["Co", "3a", 0, 0, 0], ["Co", "6c", 0, 0, 0.2568], ["Ga", "6c", 0, 0, 0.1295]], "relaxed_in": "r²SCAN", "starting_structure": "a calculated one from the Alexandria database"}, "values": {"plasma_frequency_eV": 2.65, "rms_fermi_velocity_1e5_m_per_s": 3.48, "resistivity_times_mean_free_path_1e-16_ohm_m2": 25.2, "lowest_plasma_frequency_eV": 2.34, "highest_plasma_frequency_eV": 2.79, "resistivity_times_mean_free_path_along_best_axis_1e-16_ohm_m2": 22.7, "resistivity_times_mean_free_path_along_worst_axis_1e-16_ohm_m2": 32.0}, "ground_state": {"method": "r²SCAN", "program": "dft", "energy_above_hull_meV_per_atom": 161, "magnetic_order": "antiferromagnetic"}, "notes_on_the_results": {"notes": ["The plasma frequency is 2.79 eV in the ab plane and 2.34 along c, with a root mean square of 2.65. On their own k-mesh, these sums have 0.30 states per eV and atom at the Fermi level.", "The resistivity times λ is 22.7 × 10⁻¹⁶ Ω m² in the ab plane and 32.0 along c, with a harmonic mean of 25.2."]}, "run_times": {"this_property": ["r²SCAN single point with band energies, 3 runs (14 atoms, 675 k-points, spin-polarised): from 17 s (bands at 130 k-points) to 34 s (bands at 320 k-points) on 16 vCPUs (AMD EPYC), summing to 75 s.", "BoltzTraP2, band interpolation and Boltzmann transport, 2 runs (14 atoms, 10 bands): 4 s (49 irreducible k-points) and 4 s (130 irreducible k-points) on 4 vCPUs (AMD EPYC).", "Together these used 21 vCPU-minutes."]}}